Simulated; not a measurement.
{"formula": "CrCo2Ni", "space_group": "R-3m", "property": "relaxed structure and formation energy", "method": {"name": "r²SCAN", "program": "dft", "known_error": "On magnetic metals in our tests, it missed measured formation enthalpies by 0.08 eV per atom and volumes by 2% on average. Its competing phases and elements may have used any of our builds. Put on one zero, their energies agreed within 0.13 meV per atom in nine of ten, but about one magnetic run in fifty ended in another state."}, "notes": ["A learned potential took the relaxation's first steps, and DFT finished it. No distortion of lower symmetry was looked for, except any that an order of spins or orbitals brings, so the crystal may be unstable against one.", "The hull is built from a list of measured and predicted phases of these elements, in the same method. Most of those were relaxed by a learned potential and then loosely by DFT, which in a few left the potential's cell as it was.", "In our tests the cohesive energies of 22 transition metals missed by 0.4 eV per atom on average, and a compound carries its elements' errors in proportion.", "The states at the Fermi level are averaged over about 0.1 eV.", "A label such as Cr1 counts that element's sites, in the structure's order.", "The formation energy is relative to antiferromagnetic bcc Cr, ferromagnetic fcc Co (lower in r²SCAN than its usual form) and ferromagnetic fcc Ni.", "Our list of phases has no other structure of this formula, so none was compared.", "r²SCAN puts the magnetic metals Cr, Fe and Co too low in energy beside many of their compounds, so one that has been made can seem unstable, most of all where that element is among its competing phases. In our tests, the formation energies of CoSb, Co₂P, Zr₂Co, HfCo₂, FeGe, FeSi and Cr₃Si lay about 0.1 to 0.2 eV per atom above measured ones, but those of Pt's alloys with Cr or Fe (CrPt₃, FePt, FePt₃ and Fe₃Pt) lay about as far below.", "r²SCAN can give a metal moments that are too large, or that the real one lacks, and can choose the wrong order."], "values": {"formation_energy_eV_per_atom": 0.114, "energy_above_hull_meV_per_atom": 131, "cohesive_energy_eV_per_atom": 4.28, "band_gap_eV": 0.0, "states_at_fermi_level_per_eV_per_atom": 0.85, "unenhanced_sommerfeld_coefficient_mJ_per_K2_per_mol_of_atoms": 2.01, "density_g_per_cm3": 8.56, "volume_Å3_per_atom": 11.09, "magnetic_order": "ferrimagnetic", "kind_of_order_is_decided_in_this_method": true, "net_moment_μB_per_formula_unit": 0.06, "dimensions_of_bonding": 3, "is_polar": false, "nearest_neighbours_Å": {"Co–Co": 2.43, "Cr–Co": 2.49, "Co–Ni": 2.51, "Cr–Ni": 2.51}, "neighbours": {"Cr1": "6 Ni at 2.51 Å and 6 Co at 2.55 Å [cuboctahedron]", "Cr2": "9 Co (3 at 2.49 and 6 at 2.51 Å) and 3 Ni at 2.51 Å [anticuboctahedron]", "Co": "6 Co (4 at 2.43 and 2 at 2.59 Å), 4 Cr (1 at 2.49, 2 at 2.51 and 1 at 2.55 Å) and 2 Ni at 2.51 Å [anticuboctahedron]", "Ni": "4 Co at 2.51 Å, 4 Ni at 2.51 Å and 4 Cr at 2.51 Å [cuboctahedron]"}, "shortest_distances_of_other_pairs_Å": {"Cr–Cr": 3.52}, "lowest_mixture_of_other_formulas": [{"formula": "Co3Ni", "space_group": "P6_3/mmc", "share_of_atoms": 0.5, "formation_energy_eV_per_atom": -0.021, "structure_is_from": "the Materials Project"}, {"formula": "CoNi", "space_group": "Pmma", "share_of_atoms": 0.25, "formation_energy_eV_per_atom": -0.024, "structure_is_from": "our own calculations"}, {"formula": "Cr", "share_of_atoms": 0.25}], "energy_above_that_mixture_meV_per_atom": 131}, "structure": {"cell": {"a": 5.016, "c": 18.314}, "sites": [["Cr", "3a", 0, 0, 0], ["Cr", "6c", 0, 0, 0.2213], ["Co", "18h", 0.1612, 0.8388, 0.5541], ["Ni", "9e", 0.5, 0, 0]], "relaxed_in": "r²SCAN", "before_relaxation": {"source": "a guess, made by putting other elements into another crystal's structure, and relaxing or resizing it with learned potentials", "space_group": "R-3m", "cell": {"a": 5.003, "c": 18.289}, "sites": [["Cr", "3a", 0, 0, 0], ["Cr", "6c", 0, 0, 0.2189], ["Co", "18h", 0.1612, 0.8388, 0.5551], ["Ni", "9e", 0.5, 0, 0]]}}, "notes_on_the_results": {"notes": ["The relaxed crystal is itself among the listed phases, one built by analogy with a form of VCo₂Ni."]}, "run_times": {"relaxation_and_ground_state": ["The learned potential PET-OMat, first guess at the structure, which DFT may not use (12 atoms): 9 s on 4 vCPUs (AMD EPYC).", "r²SCAN single point (12 atoms, 108 k-points, spin-polarised): 2.6 min on 4 vCPUs (AMD EPYC).", "r²SCAN relaxation, 4 runs (spin-polarised): from 10 s (12 atoms, 320 k-points, 6 steps) to 1.9 min (12 atoms, 320 k-points, 9 steps) on 16 vCPUs, summing to 2.6 min.", "r²SCAN single point, 12 runs (12 atoms, 320 k-points, light settings): from 13 s to 82 s (both of those: spin-polarised) on 4 vCPUs, summing to 6.4 min.", "r²SCAN single point, 43 runs (spin-polarised): from 8 s (12 atoms, 700 k-points) to 66 s (12 atoms, 320 k-points, light settings) on 16 vCPUs, summing to 18 min.", "r²SCAN single point with band energies (12 atoms, 700 k-points, bands at 209 k-points, spin-polarised): 20 s on 16 vCPUs (AMD EPYC).", "Together these used 6.2 vCPU-hours."]}}